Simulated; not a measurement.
{"formula": "RbGaThBr6", "space_group": "P-31c", "property": "electric field gradients and quadrupole couplings", "method": {"name": "r²SCAN+rVV10", "program": "dft", "known_error": "In our tests on 74 crystals, 83 quadrupole couplings of various elements lay typically 10% from the measured ones, and within 25% four times in five, though small ones can be far off."}, "notes": ["The gradients are for atoms at rest. Vzz is the tensor's principal value of largest size. A coupling is the size of eQVzz/h, for the isotope's tabulated quadrupole moment Q (Stone, IAEA, INDC(NDS)-0833, 2021).", "Spin–orbit coupling is left out, which can move the gradients at and beside Th. In our tests it moved some heavy elements' by next to nothing, and Bi's in Bi₂Se₃ by over half.", "We haven't compared a gradient at Th with measurement, so the known error doesn't cover it.", "The remaining notes are on the crystal's structure and ground state.", "The gap of a halide in r²SCAN+rVV10 is typically 25 to 35% too narrow, by our tests.", "With spin–orbit coupling a gap in r²SCAN+rVV10 is usually too narrow, so it needn't be nearer the real one than the gap without."], "structure": {"cell": {"a": 7.804, "c": 13.497}, "sites": [["Rb", "2b", 0, 0, 0], ["Ga", "2c", "1/3", "2/3", 0.25], ["Th", "2d", "2/3", "1/3", 0.25], ["Br", "12i", 0.0221, 0.3809, 0.6297]], "relaxed_in": "r²SCAN+rVV10", "starting_structure": "a calculated one from the Alexandria database"}, "values": {"sites": {"Rb": {"Vzz_1e21_V_per_m2": 1.03, "asymmetry": 0.0, "isotope": "87Rb", "quadrupole_coupling_size_MHz": 3.33, "highest_NQR_line_MHz": 1.67}, "Ga": {"Vzz_1e21_V_per_m2": 0.35, "asymmetry": 0.0, "isotope": "69Ga", "quadrupole_coupling_size_MHz": 1.46, "highest_NQR_line_MHz": 0.729}, "Th": {"Vzz_1e21_V_per_m2": 2.41, "asymmetry": 0.0, "isotope": "229Th", "quadrupole_coupling_size_MHz": 181, "highest_NQR_line_MHz": 54.4}, "Br": {"Vzz_1e21_V_per_m2": -6.53, "asymmetry": 0.63, "Vzz_axis": "at 85° to its shortest bond (to Th)", "isotope": "79Br", "quadrupole_coupling_size_MHz": 48.8, "highest_NQR_line_MHz": 26.0}}}, "ground_state": {"method": "r²SCAN+rVV10", "program": "dft", "energy_above_hull_meV_per_atom": 86, "magnetic_order": "none"}, "notes_on_the_results": {"notes": ["By Löwdin's projections, Br's p orbital along the axis of Vzz holds 1.86 electrons, and the two across it 1.76 each on average. These counts move charge from anions to cations, so they compare only between sites with like neighbours, and to about 0.03 electron. In our tests an imbalance of under 0.2 electron followed the gradient poorly."]}, "run_times": {"this_property": ["r²SCAN+rVV10 single point with electric field gradients (18 atoms, 75 k-points): 8 s on 16 vCPUs (AMD EPYC).", "r²SCAN+rVV10 single point (18 atoms, 75 k-points): 14 s on 16 vCPUs (Intel Xeon).", "Together these used 5.9 vCPU-minutes."]}}